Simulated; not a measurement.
{"series": "On the fivefold site of the (01-12) face of a trifluoride of corner-sharing octahedra, Al(CH₃)₃ hands one CH₃ to a metal atom, and leaves with one of the surface's halogen atoms", "what_changes": "the compound", "about": "These values are gathered from the members' own records, and the series may have further members that aren't given here. A pair of members is compared in the methods that have both. The methods disagree on it if two put it in opposite orders, each by more than any stated margin, and it's otherwise too close to tell if one is within that margin. Signs are counted likewise. A percentage is null where the mean size is within the margin. Agreement between methods doesn't show that they're right.", "quantities": [{"quantity": "the adsorption energy, in eV", "methods_and_checks": ["A model of a step in thermal atomic layer etching. Materials and reagents are varied systematically, so this pair needn't be a known or workable etch. A star marks what is bound to the surface. Each gas is the one written molecule, though some would condense or form dimers, as those of Al and Ga do strongly. Plane-wave PAW DFT on slabs in the DFT code, with no zero-point terms. A learned potential proposed the structures, r²SCAN+rVV10 converged them, and any other method is a single point on those. This sort missed our check against the temperatures at which chlorosilanes begin to exchange Cl for F on fluoride powders, which tests only an order. Over 14 cases, the path's highest point over the free reagent in r²SCAN+rVV10 put 16 of 22 like pairs (73%) in the measured order, where the mark was 75% and chance gives 50%. No other reagent or sort of surface was tested. Si(CH₃)₄, which doesn't react, lay above SiCl₄ on 5 of the 5 fluorides that have both values, where the mark was 5 of 6. No single step's measured barrier was found. RPBE has no dispersion term, so can put a state that dispersion binds, as it does a large adsorbed molecule, far too high. The methods' agreement is therefore also counted without it. A search with twice the effort and another seed led DFT to a highest saddle or a product over 0.1 eV lower in 8 of 28 repeated cases (by up to 1.19 eV), and to another sort of outcome in 3. On bare oxides alone, it found a lower one in 4 of 7. "], "members": [{"member": "AlF₃", "note": "F* + Al(CH₃)₃ → CH₃* + AlF(CH₃)₂. The gas is bound as an adduct, by its Al to the surface's F. Its own record lists a doubt.", "r²SCAN+rVV10": -1.95, "HSE06-D3(BJ)": -1.83, "rev-vdW-DF2": -1.63, "RPBE": -0.65, "ωB97M-V": -1.87}, {"member": "GaF₃", "note": "F* + Al(CH₃)₃ → CH₃* + AlF(CH₃)₂. The gas is bound as an adduct, by its Al to the surface's F. A ligand has all but passed to the surface. Its own record lists a doubt.", "r²SCAN+rVV10": -2.54, "HSE06-D3(BJ)": -2.38, "rev-vdW-DF2": -2.24, "RPBE": -1.2, "ωB97M-V": -2.47}], "agreement": {"margin": 0.03, "all methods but RPBE": {"on_each_member's_sign": {"agree": 2, "disagree": 0}, "on_each_pair's_order": {"agree": 1, "disagree": 0}}, "all methods": {"on_each_member's_sign": {"agree": 2, "disagree": 0}, "on_each_pair's_order": {"agree": 1, "disagree": 0}}, "HSE06-D3(BJ) against r²SCAN+rVV10": {"on_each_member's_sign": {"agree": 2, "disagree": 0}, "on_each_pair's_order": {"agree": 1, "disagree": 0}, "mean_difference": 0.14, "mean_absolute_difference_as_percent_of_the_mean_size": 6.2, "mean_absolute_difference_in_changes_between_members_as_percent_of_their_mean_size": 6.8}, "rev-vdW-DF2 against r²SCAN+rVV10": {"on_each_member's_sign": {"agree": 2, "disagree": 0}, "on_each_pair's_order": {"agree": 1, "disagree": 0}, "mean_difference": 0.31, "mean_absolute_difference_as_percent_of_the_mean_size": 13.8, "mean_absolute_difference_in_changes_between_members_as_percent_of_their_mean_size": 3.4}, "ωB97M-V against r²SCAN+rVV10": {"on_each_member's_sign": {"agree": 2, "disagree": 0}, "on_each_pair's_order": {"agree": 1, "disagree": 0}, "mean_difference": 0.075, "mean_absolute_difference_as_percent_of_the_mean_size": 3.3, "mean_absolute_difference_in_changes_between_members_as_percent_of_their_mean_size": 1.7}, "RPBE against r²SCAN+rVV10": {"on_each_member's_sign": {"agree": 2, "disagree": 0}, "on_each_pair's_order": {"agree": 1, "disagree": 0}, "mean_difference": 1.32, "mean_absolute_difference_as_percent_of_the_mean_size": 58.8, "mean_absolute_difference_in_changes_between_members_as_percent_of_their_mean_size": 6.8}}}, {"quantity": "the reaction energy, in eV", "methods_and_checks": ["A model of a step in thermal atomic layer etching. Materials and reagents are varied systematically, so this pair needn't be a known or workable etch. A star marks what is bound to the surface. Each gas is the one written molecule, though some would condense or form dimers, as those of Al and Ga do strongly. Plane-wave PAW DFT on slabs in the DFT code, with no zero-point terms. A learned potential proposed the structures, r²SCAN+rVV10 converged them, and any other method is a single point on those. This sort missed our check against the temperatures at which chlorosilanes begin to exchange Cl for F on fluoride powders, which tests only an order. Over 14 cases, the path's highest point over the free reagent in r²SCAN+rVV10 put 16 of 22 like pairs (73%) in the measured order, where the mark was 75% and chance gives 50%. No other reagent or sort of surface was tested. Si(CH₃)₄, which doesn't react, lay above SiCl₄ on 5 of the 5 fluorides that have both values, where the mark was 5 of 6. No single step's measured barrier was found. RPBE has no dispersion term, so can put a state that dispersion binds, as it does a large adsorbed molecule, far too high. The methods' agreement is therefore also counted without it. A search with twice the effort and another seed led DFT to a highest saddle or a product over 0.1 eV lower in 8 of 28 repeated cases (by up to 1.19 eV), and to another sort of outcome in 3. On bare oxides alone, it found a lower one in 4 of 7. "], "members": [{"member": "AlF₃", "note": "F* + Al(CH₃)₃ → CH₃* + AlF(CH₃)₂. Its own record lists a doubt.", "r²SCAN+rVV10": 0.71, "HSE06-D3(BJ)": 0.72, "rev-vdW-DF2": 0.62, "RPBE": 0.78, "ωB97M-V": 0.66}, {"member": "GaF₃", "note": "F* + Al(CH₃)₃ → CH₃* + AlF(CH₃)₂. Its own record lists a doubt.", "r²SCAN+rVV10": -0.55, "HSE06-D3(BJ)": -0.52, "rev-vdW-DF2": -0.71, "RPBE": -0.48, "ωB97M-V": -0.59}], "agreement": {"margin": 0.03, "all methods but RPBE": {"on_each_member's_sign": {"agree": 2, "disagree": 0}, "on_each_pair's_order": {"agree": 1, "disagree": 0}}, "all methods": {"on_each_member's_sign": {"agree": 2, "disagree": 0}, "on_each_pair's_order": {"agree": 1, "disagree": 0}}, "HSE06-D3(BJ) against r²SCAN+rVV10": {"on_each_member's_sign": {"agree": 2, "disagree": 0}, "on_each_pair's_order": {"agree": 1, "disagree": 0}, "mean_difference": 0.02, "mean_absolute_difference_as_percent_of_the_mean_size": 3.2, "mean_absolute_difference_in_changes_between_members_as_percent_of_their_mean_size": 1.6}, "rev-vdW-DF2 against r²SCAN+rVV10": {"on_each_member's_sign": {"agree": 2, "disagree": 0}, "on_each_pair's_order": {"agree": 1, "disagree": 0}, "mean_difference": -0.125, "mean_absolute_difference_as_percent_of_the_mean_size": 19.8, "mean_absolute_difference_in_changes_between_members_as_percent_of_their_mean_size": 5.6}, "ωB97M-V against r²SCAN+rVV10": {"on_each_member's_sign": {"agree": 2, "disagree": 0}, "on_each_pair's_order": {"agree": 1, "disagree": 0}, "mean_difference": -0.045, "mean_absolute_difference_as_percent_of_the_mean_size": 7.1, "mean_absolute_difference_in_changes_between_members_as_percent_of_their_mean_size": 0.8}, "RPBE against r²SCAN+rVV10": {"on_each_member's_sign": {"agree": 2, "disagree": 0}, "on_each_pair's_order": {"agree": 1, "disagree": 0}, "mean_difference": 0.07, "mean_absolute_difference_as_percent_of_the_mean_size": 11.1, "mean_absolute_difference_in_changes_between_members_as_percent_of_their_mean_size": 0.0}}}]}